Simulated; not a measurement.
{"formula": "KVO2(SO4)·3H2O", "space_group": "P2_1", "property": "elastic stiffness", "method": {"name": "r²SCAN, from the stresses under strains of about 1% with the atoms relaxed, at 0 K", "program": "dft", "known_error": "In our tests of r²SCAN on semiconductors and insulators without moments, the bulk modulus was typically 6% from the measured one (167 crystals), and the shear modulus 4%, mostly too high (57)."}, "notes": ["The constants are the independent ones, in Voigt's notation, with x along a and y in the plane of a and b.", "The first three moduli are a polycrystal's, as Hill's means of Reuss's and Voigt's bounds, and they give the sound speeds and the Debye temperature. The hydrostatic bulk modulus is a single crystal's, in the limit of zero pressure. The minimum conductivity is Cahill's estimate of what vibrations alone would carry in the same solid fully disordered, at high temperature, and isn't the crystal's.", "An elastically stable crystal can still have unstable vibrations.", "The remaining notes are on the crystal's structure and ground state.", "In a chromate or an alkali metal's vanadate, the gap in r²SCAN can be too wide, as four were by 15 to 23% in our tests."], "structure": {"cell": {"a": 6.199, "b": 9.666, "c": 6.536, "beta": 107.1}, "sites": [["K", "2a", 0.1963, 0, 0.1868], ["V", "2a", 0.1162, 0.3459, 0.3747], ["H", "2a", 0.0368, 0.1131, 0.6584], ["H", "2a", 0.1841, 0.6174, 0.2606], ["H", "2a", 0.2677, 0.5583, 0.6941], ["H", "2a", 0.3095, 0.4229, 0.8201], ["H", "2a", 0.3914, 0.6937, 0.0764], ["H", "2a", 0.4722, 0.2015, 0.6862], ["S", "2a", 0.4189, 0.8516, 0.7338], ["O", "2a", 0.0418, 0.2903, 0.1325], ["O", "2a", 0.0571, 0.5579, 0.2744], ["O", "2a", 0.1834, 0.2048, 0.5209], ["O", "2a", 0.1849, 0.8739, 0.5833], ["O", "2a", 0.2059, 0.4654, 0.6939], ["O", "2a", 0.3765, 0.716, 0.2162], ["O", "2a", 0.4328, 0.3993, 0.3982], ["O", "2a", 0.4535, 0.7044, 0.7852], ["O", "2a", 0.4555, 0.9378, 0.9228]], "relaxed_in": "r²SCAN", "starting_structure": "a calculated one from the Materials Project"}, "values": {"bulk_modulus_GPa": 34.7, "shear_modulus_GPa": 19.9, "young_modulus_GPa": 50.2, "poisson_ratio": 0.26, "elastically_stable": true, "elastic_constants_GPa": {"C11": 146, "C12": 12.9, "C13": 25.6, "C22": 43.4, "C23": 18.6, "C33": 46.3, "C44": 14.1, "C55": 19.2, "C66": 19.3, "C15": -3.3, "C25": -2.6, "C35": 3.4, "C46": -2.0}, "density_g_per_cm3": 2.41, "hydrostatic_bulk_modulus_GPa": 30.5, "bulk_modulus_bounds_GPa": [30.5, 38.9], "shear_modulus_bounds_GPa": [17.4, 22.4], "universal_anisotropy_index": 1.7, "bulk_over_shear_modulus": 1.74, "young_moduli_along_x_y_z_GPa": [131, 35.1, 34.3], "linear_compressibilities_along_x_y_z_per_TPa": [3.07, 16.5, 13.3], "longitudinal_sound_speed_km_per_s": 5.04, "transverse_sound_speed_km_per_s": 2.87, "mean_sound_speed_km_per_s": 3.19, "debye_temperature_K": 435, "minimum_lattice_thermal_conductivity_W_per_m_K": 1.3}, "ground_state": {"method": "r²SCAN", "program": "dft", "energy_above_hull_meV_per_atom": 3, "magnetic_order": "none"}, "run_times": {"this_property": ["r²SCAN relaxation in a fixed cell for the elastic constants, 9 runs (36 atoms, 48 k-points): from 21 s (4 steps) to 51 s (7 steps) on 16 vCPUs (AMD EPYC), summing to 6.3 min."]}}